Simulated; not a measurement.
{"formula": "Eu2FeH6", "space_group": "Fm-3m", "property": "Mössbauer parameters", "of": {"nucleus": "151Eu"}, "method": {"name": "r²SCAN", "program": "dft", "known_error": "In our tests its isomer shifts missed 26 measured ones by 1.3 mm/s on average, of a range of 14."}, "notes": ["The parameters are for atoms at rest. Velocities are for the γ ray of 21.54 keV.", "The isomer shift is against EuF₃, from the density at the nucleus by a straight line that is fitted to the measured shifts of 26 sites. It spreads the shifts of Eu(II) about half as widely again as they are measured. For Eu(III) it has held only in oxides and a fluoride. Beside Cl and Br, r²SCAN left that ion partly divalent, and its shift 4 mm/s too low.", "The remaining notes are on the crystal's structure and ground state.", "r²SCAN can make the volume of a compound of divalent Eu 5% too small.", "r²SCAN puts europium's filled 4f states too high, so the real gap may be much wider than r²SCAN's.", "r²SCAN can choose the wrong magnetic order, or give one to a crystal that really has none."], "values": {"sites": {"Eu": {"isomer_shift_mm_per_s": -10.5, "quadrupole_coupling_mm_per_s": 0}}}, "structure": {"cell": {"a": 7.264}, "sites": [["Eu", "8c", 0.25, 0.25, 0.25], ["Fe", "4a", 0, 0, 0], ["H", "24e", 0.2225, 0, 0]], "relaxed_in": "r²SCAN", "starting_structure": "a calculated one from the Materials Project"}, "ground_state": {"method": "r²SCAN", "program": "dft", "energy_above_hull_meV_per_atom": 0, "magnetic_order": "ferromagnetic"}, "notes_on_the_results": {"notes": ["No hyperfine field is given, since in our tests at Eu and Gd its contact part was 3 to 8 times the whole measured field."]}, "run_times": {"this_property": ["r²SCAN single point with electric field gradients (9 atoms, 8×8×8 k-mesh, spin-polarised): 13 s on 4 vCPUs (AMD EPYC)."]}}